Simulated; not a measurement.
{"formula": "CsAl3(Se2O5)3(SeO3)2", "space_group": "P-62c", "property": "band gap under pressure", "method": {"name": "r²SCAN, from cells of slightly less and more volume with the shape and atoms relaxed, at 0 K", "program": "dft", "known_error": "In our tests of r²SCAN on nine mostly stiff crystals without moments, the gap's dE/d ln V was on average 1.0 eV from the measured one and its dE/dP 7 meV per GPa, though a soft crystal's error per GPa can be many times that."}, "notes": ["The remaining notes are on the crystal's structure and ground state.", "The gap in r²SCAN is typically 20 to 30% too narrow, by our tests."], "values": {"gap_slope_with_pressure_meV_per_GPa": 59.2, "gap_slope_with_log_volume_eV": -2.22, "least_direct_gap_slope_with_log_volume_eV": -2.3, "hydrostatic_bulk_modulus_GPa": 37.4}, "structure": {"cell": {"a": 10.485, "c": 10.375}, "sites": [["Cs", "2a", 0, 0, 0], ["Al", "6g", 0.4126, 0, 0], ["Se", "4f", "1/3", "2/3", 0.0269], ["Se", "6h", 0.1394, 0.3727, 0.25], ["Se", "6h", 0.4247, 0.3695, 0.25], ["O", "6h", 0.0314, 0.7738, 0.25], ["O", "12i", 0.0279, 0.2924, 0.1241], ["O", "12i", 0.0431, 0.5627, 0.1269], ["O", "12i", 0.1986, 0.5154, 0.5493]], "relaxed_in": "r²SCAN", "starting_structure": "a measured one from the Crystallography Open Database"}, "ground_state": {"method": "r²SCAN", "program": "dft", "energy_above_hull_meV_per_atom": 0, "band_gap_eV": 3.93, "magnetic_order": "none"}, "notes_on_the_results": {"notes": ["With 2% less and more volume (steps of 0.02 in ln V), and the shape and atoms relaxed, the pressure changes by +0.79 and −0.70 GPa, which is a bulk modulus of 37.4 GPa. Each 1% of volume changes a by 0.43% and c by 0.15%.", "The r²SCAN gap changes by +42 meV when squeezed and by −47 meV when stretched, so dE/d ln V is −2.22 eV and dE/dP is 59.2 meV per GPa.", "The least direct gap changes by +45 meV when squeezed and by −47 meV when stretched, so its dE/d ln V is −2.30 eV and its dE/dP is 61.5 meV per GPa."]}, "run_times": {"this_property": ["r²SCAN relaxation in a fixed cell, 5 runs (66 atoms, 4×4×4 k-mesh): from 75 s (3 steps) to 3.2 min (4 steps) on 16 vCPUs (Intel Xeon), summing to 12 min.", "r²SCAN single point with band energies, 3 runs (66 atoms, 3×3×3 k-mesh, bands at 24 k-points): 80 s to 1.8 min each on 16 vCPUs (Intel Xeon), summing to 4.8 min.", "Together these used 4.4 vCPU-hours."]}}